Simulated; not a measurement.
{"material": "NiAl on BAs(001)", "family": "semiconductors under one contact", "design": {"semiconductor": "BAs", "face": "(001)", "contact": "NiAl"}, "name": "NiAl on BAs(001)", "semiconductor": "BAs", "semiconductor_face": "(001)", "contact": "NiAl", "contact_structure": "CsCl type", "contact_space_group": "Pm-3m", "spin": "none, so any magnetic order is left out", "terminating_element": null, "segregated_element": null, "method": "Periodic cells of alternating semiconductor and contact, each with two interfaces and its own orientation of the contact, which takes the strain. The learned potential PET-MAD chose each cell's endings and arrangement. Our DFT code then relaxed all but the semiconductor's middle in r²SCAN (PAW, 480 eV). A barrier joins r²SCAN's Fermi level to the bulk's HSE06 band edges through the electrostatic potential in that middle, with spin–orbit coupling in the valence edge. It and the interface energy are means of the cell's two interfaces. The interface energy is against the bulk semiconductor and the strained contact, whose strain energy is the learned potential's, at the chemical potentials given, which are in the middle of any range that is left free, and against the pure element for any added atoms. That with no reservoir has each cell at the potentials that favour it least, of those that the two crystals allow. A relaxation has settled once its forces are under 0.12 eV/Å and the next step promises under 0.03 eV, or once they are under 0.35 eV/Å and two steps have gained under 0.03 eV.", "check_against_measurements": {"summary": "The calculated electron barriers were compared with 84 published values, for cleanly laid metals and a few silicides on 16 semiconductors, and their difference between two semiconductors under one contact was 0.42 eV off (root mean square), or 0.38 eV without two partly finished cases. Diamond, SiC, GaN and ZnO were then set aside, as their barriers had been 0.6 to 1.2 eV off in separate checks of changing the contact, and on the other eleven it was 0.30 eV off, against 0.58 eV for predicting none, with barriers that were 0.16 eV too low on average, and nearly 0.4 eV on ZnS, ZnTe and CdTe. The difference between two contacts on one III–V crystal was worse than predicting none, and so was that between two nitrides or other such compounds on Si or Ge. On Ge, counting a later comparison, six of the seven contacts that were calculated under 0.35 eV measure 0.49 to 0.60. The ordered alloys, InAs, GaSb, AlSb, AlP, BP, BAs, BeTe, CdSe, the polar faces of CdS, compound contacts on any of these but Si and Ge, hole barriers, interface energies and the effect of changing the face are unchecked.", "properties": {"electron barrier": {"bar": "missed, with an error in a change of 0.42 eV, against a bar of 0.40 and 1.50 for predicting no change, once two partly finished cases are counted", "least_change_taken_as_resolved": "0.45 eV"}}, "failed": {"a barrier's change between two contacts on one III–V crystal": "an error in a change of 0.22 eV, against a bar of 0.40 and 0.17 for predicting no change", "a barrier's change between two nitrides or other such compounds on Si or Ge": "an error in a change of 0.36 eV, against a bar of 0.40 and 0.26 for predicting no change"}}, "notes": ["arsenic's chemical potential is against its layers as r²SCAN relaxed them, which lie much further apart than in grey arsenic", "every interface is clean and at 0 K; the search lets the outer 3 to 4 Å of each crystal mix, which for a reactive metal can take up most or all of the contact, as that may be only 11 Å thick", "the search is short and can miss the lowest arrangement, and the barriers have no image lowering or band bending", "the k-mesh is shifted to leave out the zone's centre, so states at a band's very edge aren't sampled; a negative barrier means that the Fermi level lies in the band, and its size is rough", "VASP supplied the band edges' small steps from the k-mesh to the true extrema, and the spin–orbit shift"], "caution": "Some of these results are doubtful; see the notes after them.", "electron_barrier_eV": 1.32, "hole_barrier_eV": 0.44, "hse06_band_gap_eV": 1.76, "interface_energy_J_per_m2": 1.45, "interface_energy_with_no_reservoir_J_per_m2": 1.78, "values_are": "means over the cells", "cells_without_a_result": 0, "barrier_standard_error_eV": 0.08, "barrier_standard_error_is": "from the 0.14 eV by which such a contact's cells usually scatter", "chemical_potentials_against_the_elements_eV": {"B": -0.1, "As": -0.1, "Ni": -0.68, "Al": -0.68}, "cells": [{"contact_face": "(110)", "contact_strains_percent": [2.4, -3.5], "area_angstrom2": 68.7, "formula": "Al42As60B54Ni39", "electron_barrier_eV": 1.19, "hole_barrier_eV": 0.57, "interface_energy_J_per_m2": 1.34, "rough_electron_barriers_at_the_semiconductors_upper_and_lower_faces_from_the_field_in_its_middle_eV": [1.05, 1.34], "k_mesh": [4, 4, 1], "largest_force_eV_per_angstrom": 0.041, "relaxation_settled": true, "thickest_mixed_layer_angstrom": 0.0, "contact_atoms": 81, "contact_atoms_over_3.6_angstrom_from_the_semiconductors": 60, "structure_from_the_learned_potential": {"lattice_angstrom": [[6.769, 0.0, 0.0], [0.0, 10.154, 0.0], [2.75, -0.759, 38.067]], "species": ["Al", "Al", "Al", "Al", "Al", "Al", "Ni", "Ni", "Ni", "Ni", "Ni", "Ni", "Ni", "Al", "Ni", "Ni", "Ni", "Ni", "Al", "Al", "Al", "Al", "Al", "As", "As", "As", "As", "As", "As", "B", "B", "B", "B", "B", "B", "As", "As", "As", "As", "As", "As", "B", "B", "B", "B", "B", "B", "As", "As", "As", "As", "As", "As", "B", "B", "B", "B", "B", "B", "As", "As", "As", "As", "As", "As", "B", "B", "B", "B", "B", "B", "As", "As", "As", "As", "As", "As", "B", "B", "B", "B", "B", "B", "As", "As", "As", "As", "As", "As", "B", "B", "B", "B", "B", "B", "As", "As", "As", "As", "As", "As", "B", "B", "B", "B", "B", "B", "As", "As", "As", "As", "As", "As", "B", "B", "B", "B", "B", "B", "As", "As", "As", "As", "As", "As", "B", "B", "B", "B", "B", "B", "As", "As", "As", "As", "As", "As", "Ni", "Al", "Al", "Ni", "Al", "Ni", "Al", "Al", "Al", "Ni", "Ni", "Ni", "Ni", "Ni", "Ni", "Ni", "Al", "Al", "Al", "Al", "Al", "Al", "Ni", "Al", "Ni", "Al", "Ni", "Al", "Ni", "Al", "Ni", "Al", "Ni", "Al", "Ni", "Al", "Ni", "Al", "Ni", "Al", "Ni", "Al", "Ni", "Al", "Ni", "Al", "Ni", "Al", "Ni", "Al", "Ni", "Al", "Ni", "Al", "Ni", "Al", "Ni", "Al"], "cartesian_positions_angstrom": [[1.184, 3.382, -15.673], [5.689, 5.071, -15.643], [3.452, 6.758, -15.631], [3.418, 1.689, -15.605], [5.692, 10.13, -15.568], [1.168, 8.462, -15.548], [1.221, 5.889, -15.664], [1.171, 0.86, -15.617], [5.66, 2.521, -15.625], [5.691, 7.634, -15.61], [3.437, 4.242, -15.556], [3.427, 9.273, -15.468], [0.067, 4.214, -13.763], [0.112, 6.69, -13.703], [2.334, 7.49, -13.638], [4.566, 0.877, -13.627], [2.198, 2.523, -13.616], [4.639, 6.057, -13.608], [6.764, 1.702, -13.636], [2.246, 0.043, -13.582], [4.54, 3.339, -13.573], [4.614, 8.482, -13.48], [2.338, 5.071, -13.489], [5.041, 10.052, -11.511], [1.74, 3.49, -11.49], [1.726, 7.222, -11.338], [5.038, 6.318, -11.304], [1.685, 9.711, -11.248], [5.089, 3.83, -11.217], [6.707, 10.098, -10.229], [0.07, 3.438, -10.206], [6.77, 6.768, -10.187], [3.416, 10.097, -10.187], [3.355, 3.45, -10.153], [3.379, 6.772, -10.111], [6.772, 1.69, -9.066], [3.384, 1.692, -9.043], [6.704, 8.45, -8.958], [0.073, 5.094, -8.95], [3.437, 8.46, -8.923], [3.33, 5.091, -8.911], [1.689, 1.687, -7.831], [5.082, 1.694, -7.833], [1.683, 8.454, -7.787], [5.089, 5.09, -7.784], [5.08, 8.455, -7.712], [1.689, 5.088, -7.7], [5.083, 3.378, -6.607], [1.688, 0.008, -6.605], [5.083, 0.021, -6.585], [1.689, 3.365, -6.582], [1.687, 6.784, -6.55], [5.085, 6.763, -6.553], [3.382, 0.009, -5.397], [3.389, 3.375, -5.395], [3.386, 6.772, -5.369], [0.004, 0.012, -5.39], [-0.003, 3.374, -5.389], [0.0, 6.772, -5.359], [3.385, 1.692, -4.19], [3.384, 5.071, -4.192], [3.387, 8.47, -4.19], [0.0, 1.693, -4.186], [0.001, 5.07, -4.187], [-0.0, 8.472, -4.186], [5.077, 8.461, -2.992], [5.077, 1.692, -2.992], [5.077, 5.077, -2.992], [1.692, 8.461, -2.992], [1.692, 1.692, -2.992], [1.692, 5.077, -2.992], [5.077, 0.0, -1.795], [5.077, 3.384, -1.795], [5.077, 6.769, -1.795], [1.692, 0.0, -1.795], [1.692, 3.384, -1.795], [1.692, 6.769, -1.795], [0.0, 6.769, -0.598], [0.0, 0.0, -0.598], [0.0, 3.384, -0.598], [3.384, 6.769, -0.598], [3.384, 0.0, -0.598], [3.384, 3.384, -0.598], [0.0, 8.461, 0.598], [0.0, 1.692, 0.598], [0.0, 5.077, 0.598], [3.384, 8.461, 0.598], [3.384, 1.692, 0.598], [3.384, 5.077, 0.598], [1.692, 5.077, 1.795], [1.692, 8.461, 1.795], [1.692, 1.692, 1.795], [5.077, 5.077, 1.795], [5.077, 8.461, 1.795], [5.077, 1.692, 1.795], [1.692, 6.769, 2.992], [1.692, 0.0, 2.992], [1.692, 3.384, 2.992], [5.077, 6.769, 2.992], [5.077, 0.0, 2.992], [5.077, 3.384, 2.992], [3.37, 3.38, 4.186], [3.374, 6.767, 4.188], [3.372, 0.002, 4.186], [0.012, 3.382, 4.187], [0.01, 6.769, 4.189], [0.012, 0.002, 4.188], [3.358, 5.068, 5.38], [3.37, 8.465, 5.38], [3.364, 1.691, 5.388], [0.013, 5.071, 5.382], [0.026, 8.466, 5.382], [0.02, 1.694, 5.389], [5.083, 8.474, 6.519], [5.065, 5.056, 6.521], [5.076, 1.693, 6.532], [1.687, 5.071, 6.627], [1.7, 8.462, 6.629], [1.692, 1.691, 6.64], [5.067, 6.765, 7.648], [5.086, 0.011, 7.704], [5.068, 3.371, 7.717], [1.69, 6.766, 7.854], [1.708, 10.145, 7.864], [1.683, 3.392, 7.864], [6.667, 6.748, 8.92], [3.473, 6.778, 8.953], [3.472, 0.013, 8.985], [6.718, 10.144, 8.992], [6.696, 3.382, 8.992], [3.429, 3.385, 9.012], [6.324, 8.42, 10.09], [3.806, 5.093, 10.123], [3.667, 8.464, 10.172], [6.498, 5.092, 10.17], [3.611, 1.701, 10.202], [6.558, 1.675, 10.214], [5.114, 1.723, 12.1], [0.543, 7.71, 12.292], [2.764, 5.949, 12.298], [2.808, 8.542, 12.317], [2.768, 0.881, 12.368], [0.491, 5.141, 12.329], [4.997, 4.266, 12.368], [0.686, 2.676, 12.373], [5.047, 9.374, 12.405], [0.522, 0.142, 12.407], [1.666, 6.825, 14.252], [6.175, 3.48, 14.297], [3.917, 0.073, 14.354], [3.924, 5.151, 14.327], [6.183, 8.557, 14.34], [1.686, 1.765, 14.372], [3.91, 2.6, 14.246], [3.938, 7.671, 14.287], [6.148, 6.037, 14.271], [1.689, 4.302, 14.285], [1.667, 9.369, 14.334], [6.177, 0.963, 14.33], [2.8, 3.465, 16.299], [5.057, 4.308, 16.353], [2.802, 8.537, 16.387], [5.054, 9.384, 16.371], [0.537, 5.17, 16.349], [2.788, 6.009, 16.349], [5.052, 1.782, 16.329], [0.537, 2.63, 16.357], [0.547, 0.075, 16.347], [2.804, 0.919, 16.382], [5.047, 6.837, 16.311], [0.545, 7.689, 16.354], [1.671, 1.777, 18.384], [3.925, 2.619, 18.368], [1.67, 6.85, 18.383], [3.929, 7.693, 18.401], [6.182, 3.463, 18.392], [1.67, 4.312, 18.364], [3.932, 0.073, 18.405], [6.185, 0.926, 18.377], [6.185, 8.546, 18.406], [1.674, 9.382, 18.41], [3.924, 5.158, 18.382], [6.178, 6.012, 18.377], [0.541, 0.1, 20.423], [2.792, 0.926, 20.418], [0.549, 5.168, 20.405], [2.803, 6.01, 20.419], [5.054, 1.741, 20.399], [0.533, 2.628, 20.423], [2.799, 8.535, 20.487], [5.065, 9.369, 20.455], [5.059, 6.848, 20.427], [0.536, 7.712, 20.441], [2.798, 3.475, 20.396], [5.068, 4.299, 20.403]]}, "structure_relaxed_in_r2scan": {"lattice_angstrom": [[6.769, 0.0, 0.0], [0.0, 10.154, 0.0], [2.75, -0.759, 38.109]], "species": ["Al", "Al", "Al", "Al", "Al", "Al", "Ni", "Ni", "Ni", "Ni", "Ni", "Ni", "Ni", "Al", "Ni", "Ni", "Ni", "Ni", "Al", "Al", "Al", "Al", "Al", "As", "As", "As", "As", "As", "As", "B", "B", "B", "B", "B", "B", "As", "As", "As", "As", "As", "As", "B", "B", "B", "B", "B", "B", "As", "As", "As", "As", "As", "As", "B", "B", "B", "B", "B", "B", "As", "As", "As", "As", "As", "As", "B", "B", "B", "B", "B", "B", "As", "As", "As", "As", "As", "As", "B", "B", "B", "B", "B", "B", "As", "As", "As", "As", "As", "As", "B", "B", "B", "B", "B", "B", "As", "As", "As", "As", "As", "As", "B", "B", "B", "B", "B", "B", "As", "As", "As", "As", "As", "As", "B", "B", "B", "B", "B", "B", "As", "As", "As", "As", "As", "As", "B", "B", "B", "B", "B", "B", "As", "As", "As", "As", "As", "As", "Ni", "Al", "Al", "Ni", "Al", "Ni", "Al", "Al", "Al", "Ni", "Ni", "Ni", "Ni", "Ni", "Ni", "Ni", "Al", "Al", "Al", "Al", "Al", "Al", "Ni", "Al", "Ni", "Al", "Ni", "Al", "Ni", "Al", "Ni", "Al", "Ni", "Al", "Ni", "Al", "Ni", "Al", "Ni", "Al", "Ni", "Al", "Ni", "Al", "Ni", "Al", "Ni", "Al", "Ni", "Al", "Ni", "Al", "Ni", "Al", "Ni", "Al", "Ni", "Al"], "cartesian_positions_angstrom": [[1.189, 3.374, -15.696], [5.671, 5.087, -15.661], [3.449, 6.753, -15.632], [3.415, 1.697, -15.607], [5.692, 10.139, -15.579], [1.165, 8.463, -15.561], [1.222, 5.882, -15.66], [1.172, 0.863, -15.629], [5.657, 2.529, -15.626], [5.671, 7.644, -15.617], [3.426, 4.236, -15.53], [3.433, 9.284, -15.501], [0.073, 4.227, -13.807], [0.099, 6.715, -13.706], [2.33, 7.477, -13.652], [4.565, 0.885, -13.639], [2.197, 2.526, -13.634], [4.634, 6.061, -13.628], [6.771, 1.707, -13.633], [2.246, 0.043, -13.607], [4.548, 3.347, -13.579], [4.606, 8.483, -13.495], [2.337, 5.071, -13.477], [5.033, 10.05, -11.516], [1.746, 3.481, -11.487], [1.73, 7.189, -11.334], [5.04, 6.329, -11.31], [1.687, 9.729, -11.264], [5.086, 3.794, -11.219], [6.708, 10.103, -10.242], [0.07, 3.428, -10.214], [6.77, 6.764, -10.197], [3.411, 10.102, -10.192], [3.362, 3.431, -10.152], [3.384, 6.767, -10.124], [6.773, 1.685, -9.065], [3.384, 1.683, -9.035], [6.708, 8.446, -8.972], [0.069, 5.09, -8.959], [3.435, 8.452, -8.934], [3.333, 5.089, -8.92], [1.688, 1.682, -7.827], [5.085, 1.691, -7.83], [1.682, 8.452, -7.794], [5.091, 5.089, -7.788], [5.082, 8.454, -7.721], [1.689, 5.085, -7.708], [5.082, 3.378, -6.609], [1.687, 0.001, -6.606], [5.083, 0.017, -6.587], [1.688, 3.362, -6.585], [1.687, 6.782, -6.558], [5.084, 6.76, -6.559], [3.382, 0.006, -5.397], [3.388, 3.375, -5.396], [3.386, 6.771, -5.373], [0.004, 0.007, -5.389], [-0.003, 3.374, -5.39], [0.001, 6.772, -5.364], [3.385, 1.691, -4.192], [3.383, 5.072, -4.192], [3.387, 8.466, -4.19], [-0.0, 1.691, -4.188], [0.002, 5.071, -4.188], [-0.002, 8.468, -4.186], [5.077, 8.461, -2.992], [5.077, 1.692, -2.992], [5.077, 5.077, -2.992], [1.692, 8.461, -2.992], [1.692, 1.692, -2.992], [1.692, 5.077, -2.992], [5.077, 0.0, -1.795], [5.077, 3.384, -1.795], [5.077, 6.769, -1.795], [1.692, 0.0, -1.795], [1.692, 3.384, -1.795], [1.692, 6.769, -1.795], [0.0, 6.769, -0.598], [0.0, 0.0, -0.598], [0.0, 3.384, -0.598], [3.384, 6.769, -0.598], [3.384, 0.0, -0.598], [3.384, 3.384, -0.598], [0.0, 8.461, 0.598], [0.0, 1.692, 0.598], [0.0, 5.077, 0.598], [3.384, 8.461, 0.598], [3.384, 1.692, 0.598], [3.384, 5.077, 0.598], [1.692, 5.077, 1.795], [1.692, 8.461, 1.795], [1.692, 1.692, 1.795], [5.077, 5.077, 1.795], [5.077, 8.461, 1.795], [5.077, 1.692, 1.795], [1.692, 6.769, 2.992], [1.692, 0.0, 2.992], [1.692, 3.384, 2.992], [5.077, 6.769, 2.992], [5.077, 0.0, 2.992], [5.077, 3.384, 2.992], [3.369, 3.378, 4.185], [3.371, 6.768, 4.186], [3.371, 0.001, 4.187], [0.014, 3.383, 4.186], [0.013, 6.769, 4.187], [0.014, 0.004, 4.188], [3.36, 5.069, 5.371], [3.372, 8.463, 5.377], [3.365, 1.69, 5.387], [0.012, 5.072, 5.38], [0.024, 8.463, 5.377], [0.017, 1.696, 5.386], [5.086, 8.468, 6.514], [5.061, 5.061, 6.513], [5.075, 1.694, 6.532], [1.691, 5.072, 6.624], [1.7, 8.463, 6.626], [1.689, 1.69, 6.638], [5.071, 6.761, 7.653], [5.087, 0.002, 7.696], [5.063, 3.382, 7.712], [1.696, 6.765, 7.842], [1.705, 10.149, 7.859], [1.68, 3.386, 7.856], [6.675, 6.747, 8.917], [3.479, 6.777, 8.949], [3.478, 0.005, 8.972], [6.71, 10.145, 8.99], [6.687, 3.389, 8.979], [3.43, 3.38, 9.007], [6.342, 8.42, 10.095], [3.779, 5.089, 10.133], [3.687, 8.464, 10.168], [6.488, 5.09, 10.167], [3.638, 1.683, 10.185], [6.537, 1.694, 10.187], [5.132, 1.732, 12.076], [0.539, 7.721, 12.324], [2.78, 5.974, 12.333], [2.812, 8.546, 12.319], [2.779, 0.884, 12.38], [0.496, 5.137, 12.328], [5.008, 4.244, 12.406], [0.679, 2.687, 12.374], [5.049, 9.408, 12.449], [0.528, 0.142, 12.422], [1.666, 6.833, 14.272], [6.197, 3.478, 14.342], [3.899, 0.074, 14.388], [3.931, 5.154, 14.364], [6.188, 8.554, 14.371], [1.673, 1.767, 14.381], [3.923, 2.597, 14.266], [3.937, 7.681, 14.307], [6.157, 6.037, 14.276], [1.699, 4.309, 14.276], [1.666, 9.363, 14.332], [6.168, 0.96, 14.335], [2.792, 3.467, 16.303], [5.064, 4.305, 16.375], [2.798, 8.542, 16.408], [5.05, 9.391, 16.38], [0.546, 5.172, 16.359], [2.785, 6.018, 16.362], [5.056, 1.791, 16.325], [0.538, 2.63, 16.386], [0.549, 0.074, 16.351], [2.804, 0.926, 16.401], [5.049, 6.826, 16.327], [0.545, 7.684, 16.368], [1.676, 1.787, 18.404], [3.926, 2.628, 18.392], [1.672, 6.861, 18.4], [3.929, 7.694, 18.426], [6.184, 3.462, 18.434], [1.673, 4.314, 18.386], [3.934, 0.078, 18.436], [6.188, 0.93, 18.388], [6.183, 8.548, 18.402], [1.674, 9.388, 18.438], [3.924, 5.159, 18.383], [6.176, 6.014, 18.396], [0.533, 0.109, 20.46], [2.788, 0.931, 20.447], [0.541, 5.182, 20.404], [2.804, 6.01, 20.453], [5.057, 1.725, 20.406], [0.532, 2.635, 20.458], [2.797, 8.532, 20.521], [5.065, 9.365, 20.474], [5.061, 6.852, 20.481], [0.533, 7.718, 20.454], [2.796, 3.489, 20.448], [5.067, 4.301, 20.438]]}}, {"contact_face": "(111)", "contact_strains_percent": [0.3, -3.5], "area_angstrom2": 68.7, "formula": "Al35As55B48Ni37", "electron_barrier_eV": 1.37, "hole_barrier_eV": 0.39, "interface_energy_J_per_m2": 1.52, "rough_electron_barriers_at_the_semiconductors_upper_and_lower_faces_from_the_field_in_its_middle_eV": [1.23, 1.52], "k_mesh": [4, 4, 1], "largest_force_eV_per_angstrom": 0.081, "relaxation_settled": true, "thickest_mixed_layer_angstrom": 0.0, "contact_atoms": 72, "contact_atoms_over_3.6_angstrom_from_the_semiconductors": 50, "structure_from_the_learned_potential": {"lattice_angstrom": [[-6.769, 0.0, 0.0], [-3.384, -10.154, 0.0], [2.999, -0.733, 34.21]], "species": ["Al", "Al", "Al", "Al", "Al", "Ni", "Ni", "Ni", "Ni", "Ni", "Al", "Al", "Al", "Al", "Al", "Ni", "Ni", "Ni", "Ni", "Ni", "As", "As", "As", "As", "As", "As", "As", "B", "B", "B", "B", "B", "B", "As", "As", "As", "As", "As", "As", "B", "B", "B", "B", "B", "B", "As", "As", "As", "As", "As", "As", "B", "B", "B", "B", "B", "B", "As", "As", "As", "As", "As", "As", "B", "B", "B", "B", "B", "B", "As", "As", "As", "As", "As", "As", "B", "B", "B", "B", "B", "B", "As", "As", "As", "As", "As", "As", "B", "B", "B", "B", "B", "B", "As", "As", "As", "As", "As", "As", "B", "B", "B", "B", "B", "B", "As", "As", "As", "As", "As", "As", "B", "B", "B", "B", "B", "B", "As", "As", "As", "As", "As", "As", "Ni", "Ni", "Al", "Al", "Al", "Al", "Al", "Ni", "Ni", "Ni", "Ni", "Ni", "Al", "Al", "Al", "Al", "Al", "Ni", "Ni", "Ni", "Ni", "Ni", "Al", "Al", "Al", "Al", "Al", "Ni", "Ni", "Ni", "Ni", "Ni", "Al", "Al", "Al", "Al", "Al", "Ni", "Ni", "Ni", "Ni", "Ni", "Al", "Al", "Al", "Al", "Al", "Ni", "Ni", "Ni", "Ni", "Ni"], "cartesian_positions_angstrom": [[-6.8, -8.11, -13.443], [-3.422, -2.053, -13.452], [-0.034, -0.002, -13.34], [-3.402, -6.089, -13.26], [-6.79, -4.069, -13.262], [-4.502, -0.005, -12.61], [-4.528, -8.103, -12.512], [-1.15, -2.056, -12.53], [-4.502, -4.073, -12.458], [-7.885, -6.088, -12.458], [-5.661, -2.05, -11.684], [-9.037, -8.108, -11.679], [-5.504, -10.161, -11.682], [-2.272, -4.101, -11.511], [-5.657, -6.059, -11.502], [-3.361, -1.955, -11.145], [-6.739, -8.21, -11.139], [-6.759, -3.968, -10.765], [-3.374, -6.19, -10.761], [-6.659, 0.002, -10.721], [-7.704, -10.159, -10.239], [-6.777, -1.922, -9.162], [-3.391, -8.227, -9.161], [-6.774, -7.798, -8.927], [-3.391, -2.355, -8.929], [-3.369, -4.912, -8.821], [-6.754, -5.241, -8.822], [-5.057, -8.338, -7.87], [-1.675, -1.812, -7.872], [-5.116, -1.828, -7.845], [-8.5, -8.323, -7.843], [-8.456, -5.08, -7.643], [-5.072, -5.072, -7.643], [-5.09, -10.151, -6.762], [-8.453, -10.152, -6.746], [-1.653, -3.378, -6.514], [-5.036, -6.772, -6.512], [-5.112, -3.383, -6.502], [-8.495, -6.768, -6.5], [-6.766, -6.782, -5.358], [-6.769, -3.382, -5.309], [-3.383, -6.769, -5.308], [-3.382, -3.37, -5.359], [-3.386, 0.001, -5.487], [-6.77, 0.001, -5.497], [-6.769, -5.086, -4.164], [-6.769, -1.663, -4.198], [-3.384, -5.064, -4.164], [-3.383, -1.665, -4.207], [-6.767, -8.485, -4.207], [-3.385, -8.488, -4.198], [-5.077, -8.461, -2.992], [-5.077, -5.077, -2.992], [-8.461, -8.461, -2.992], [-8.461, -5.077, -2.992], [-1.692, -1.692, -2.992], [-5.077, -1.692, -2.992], [-5.077, -6.769, -1.795], [-5.077, -3.384, -1.795], [-8.461, -6.769, -1.795], [-1.692, -3.384, -1.795], [-5.077, -10.154, -1.795], [-8.461, -10.154, -1.795], [-6.769, 0.0, -0.598], [-3.384, -6.769, -0.598], [-3.384, 0.0, -0.598], [-6.769, -6.769, -0.598], [-6.769, -3.384, -0.598], [-3.384, -3.384, -0.598], [-3.384, -8.461, 0.598], [-3.384, -5.077, 0.598], [-6.769, -8.461, 0.598], [-6.769, -5.077, 0.598], [-6.769, -1.692, 0.598], [-3.384, -1.692, 0.598], [-5.077, -1.692, 1.795], [-8.461, -8.461, 1.795], [-1.692, -1.692, 1.795], [-5.077, -8.461, 1.795], [-5.077, -5.077, 1.795], [-8.461, -5.077, 1.795], [-5.077, 0.0, 2.992], [-8.461, -6.769, 2.992], [-1.692, 0.0, 2.992], [-5.077, -6.769, 2.992], [-5.077, -3.384, 2.992], [-1.692, -3.384, 2.992], [-3.389, -3.391, 4.188], [-3.387, 0.002, 4.186], [-6.767, -3.389, 4.187], [-6.769, 0.003, 4.188], [-3.386, -6.771, 4.19], [-6.768, -6.77, 4.183], [-3.392, -1.694, 5.374], [-6.778, -8.454, 5.382], [-6.762, -1.693, 5.375], [-3.384, -8.458, 5.392], [-3.392, -5.084, 5.392], [-6.753, -5.085, 5.386], [-8.452, -5.103, 6.55], [-1.694, -1.684, 6.547], [-5.091, -8.426, 6.569], [-5.077, -1.708, 6.581], [-8.459, -8.483, 6.601], [-5.076, -5.075, 6.627], [-1.67, -3.404, 7.7], [-5.097, -10.116, 7.717], [-8.472, -6.78, 7.781], [-5.082, -0.05, 7.804], [-5.061, -3.36, 7.827], [-5.093, -6.767, 7.84], [-3.446, -10.15, 8.925], [-3.305, -3.389, 8.945], [-6.8, -3.367, 8.978], [-3.357, -0.023, 8.985], [-3.375, -6.778, 9.019], [-6.815, -6.775, 9.041], [-7.143, -1.644, 10.112], [-2.907, -1.732, 10.132], [-3.265, -5.06, 10.181], [-6.948, -5.038, 10.188], [-3.322, -8.497, 10.187], [-6.925, -8.514, 10.187], [-8.579, -8.814, 11.844], [-1.802, -4.828, 11.884], [-6.266, -0.858, 12.408], [-2.902, -2.683, 12.483], [-6.191, -4.837, 12.548], [-6.207, -8.79, 12.538], [-2.849, -6.823, 12.618], [-3.939, -8.884, 13.382], [-3.934, -4.779, 13.433], [-4.053, -0.664, 13.427], [-7.377, -6.818, 13.515], [-7.426, -2.838, 13.463], [-1.744, -0.734, 14.06], [-5.125, -2.764, 14.084], [-5.073, -6.828, 14.152], [-8.476, -8.841, 14.256], [-1.694, -4.809, 14.291], [-2.879, -2.723, 14.996], [-6.275, -0.776, 14.962], [-6.186, -8.849, 15.021], [-2.838, -6.825, 15.126], [-6.165, -4.809, 15.052], [-3.969, -0.719, 15.843], [-3.932, -8.876, 15.854], [-7.295, -6.826, 15.922], [-3.914, -4.782, 15.902], [-7.34, -2.781, 15.86], [-1.641, -4.805, 16.768], [-5.054, -2.765, 16.66], [-1.686, -0.738, 16.64], [-8.433, -8.845, 16.729], [-5.017, -6.831, 16.716], [-2.784, -2.761, 17.511], [-6.172, -0.742, 17.486], [-6.148, -8.857, 17.523], [-2.748, -6.821, 17.59], [-6.122, -4.805, 17.559], [-7.224, -6.827, 18.414], [-3.849, -4.794, 18.417], [-7.267, -2.782, 18.32], [-3.896, -0.729, 18.327], [-3.874, -8.858, 18.339], [-1.574, -4.798, 19.25], [-4.983, -2.775, 19.181], [-1.606, -0.739, 19.142], [-8.359, -8.847, 19.209], [-4.955, -6.829, 19.24], [-6.1, -8.868, 20.01], [-2.672, -6.793, 20.08], [-6.055, -4.832, 20.063], [-2.727, -2.753, 20.002], [-6.072, -0.74, 19.962]]}, "structure_relaxed_in_r2scan": {"lattice_angstrom": [[-6.769, 0.0, 0.0], [-3.384, -10.154, 0.0], [2.978, -0.706, 34.251]], "species": ["Al", "Al", "Al", "Al", "Al", "Ni", "Ni", "Ni", "Ni", "Ni", "Al", "Al", "Al", "Al", "Al", "Ni", "Ni", "Ni", "Ni", "Ni", "As", "As", "As", "As", "As", "As", "As", "B", "B", "B", "B", "B", "B", "As", "As", "As", "As", "As", "As", "B", "B", "B", "B", "B", "B", "As", "As", "As", "As", "As", "As", "B", "B", "B", "B", "B", "B", "As", "As", "As", "As", "As", "As", "B", "B", "B", "B", "B", "B", "As", "As", "As", "As", "As", "As", "B", "B", "B", "B", "B", "B", "As", "As", "As", "As", "As", "As", "B", "B", "B", "B", "B", "B", "As", "As", "As", "As", "As", "As", "B", "B", "B", "B", "B", "B", "As", "As", "As", "As", "As", "As", "B", "B", "B", "B", "B", "B", "As", "As", "As", "As", "As", "As", "Ni", "Ni", "Al", "Al", "Al", "Al", "Al", "Ni", "Ni", "Ni", "Ni", "Ni", "Al", "Al", "Al", "Al", "Al", "Ni", "Ni", "Ni", "Ni", "Ni", "Al", "Al", "Al", "Al", "Al", "Ni", "Ni", "Ni", "Ni", "Ni", "Al", "Al", "Al", "Al", "Al", "Ni", "Ni", "Ni", "Ni", "Ni", "Al", "Al", "Al", "Al", "Al", "Ni", "Ni", "Ni", "Ni", "Ni"], "cartesian_positions_angstrom": [[-6.817, -8.122, -13.469], [-3.442, -2.063, -13.474], [-0.042, -0.005, -13.338], [-3.407, -6.097, -13.255], [-6.797, -4.074, -13.253], [-4.518, -0.004, -12.569], [-4.558, -8.088, -12.525], [-1.183, -2.07, -12.564], [-4.509, -4.067, -12.469], [-7.889, -6.098, -12.471], [-5.687, -2.046, -11.702], [-9.058, -8.105, -11.7], [-5.49, -10.162, -11.684], [-2.282, -4.104, -11.512], [-5.669, -6.049, -11.494], [-3.375, -1.943, -11.16], [-6.753, -8.217, -11.156], [-6.769, -3.942, -10.755], [-3.384, -6.204, -10.757], [-6.639, 0.012, -10.699], [-7.7, -10.157, -10.225], [-6.772, -1.929, -9.156], [-3.38, -8.21, -9.15], [-6.767, -7.835, -8.922], [-3.386, -2.322, -8.926], [-3.368, -4.904, -8.833], [-6.754, -5.254, -8.835], [-5.053, -8.355, -7.875], [-1.672, -1.796, -7.877], [-5.112, -1.82, -7.846], [-8.492, -8.334, -7.842], [-8.454, -5.081, -7.661], [-5.07, -5.071, -7.661], [-5.086, -10.153, -6.749], [-8.458, -10.154, -6.732], [-1.651, -3.383, -6.524], [-5.035, -6.768, -6.523], [-5.107, -3.389, -6.507], [-8.491, -6.764, -6.506], [-6.764, -6.779, -5.36], [-6.767, -3.385, -5.316], [-3.382, -6.768, -5.315], [-3.379, -3.373, -5.361], [-3.385, 0.001, -5.481], [-6.771, -0.0, -5.488], [-6.769, -5.088, -4.166], [-6.77, -1.667, -4.2], [-3.384, -5.065, -4.166], [-3.382, -1.671, -4.209], [-6.767, -8.482, -4.209], [-3.386, -8.487, -4.2], [-5.077, -8.461, -2.992], [-5.077, -5.077, -2.992], [-8.461, -8.461, -2.992], [-8.461, -5.077, -2.992], [-1.692, -1.692, -2.992], [-5.077, -1.692, -2.992], [-5.077, -6.769, -1.795], [-5.077, -3.384, -1.795], [-8.461, -6.769, -1.795], [-1.692, -3.384, -1.795], [-5.077, -10.154, -1.795], [-8.461, -10.154, -1.795], [-6.769, 0.0, -0.598], [-3.384, -6.769, -0.598], [-3.384, 0.0, -0.598], [-6.769, -6.769, -0.598], [-6.769, -3.384, -0.598], [-3.384, -3.384, -0.598], [-3.384, -8.461, 0.598], [-3.384, -5.077, 0.598], [-6.769, -8.461, 0.598], [-6.769, -5.077, 0.598], [-6.769, -1.692, 0.598], [-3.384, -1.692, 0.598], [-5.077, -1.692, 1.795], [-8.461, -8.461, 1.795], [-1.692, -1.692, 1.795], [-5.077, -8.461, 1.795], [-5.077, -5.077, 1.795], [-8.461, -5.077, 1.795], [-5.077, 0.0, 2.992], [-8.461, -6.769, 2.992], [-1.692, 0.0, 2.992], [-5.077, -6.769, 2.992], [-5.077, -3.384, 2.992], [-1.692, -3.384, 2.992], [-3.387, -3.391, 4.188], [-3.385, -0.0, 4.185], [-6.765, -3.387, 4.186], [-6.768, 0.003, 4.188], [-3.385, -6.771, 4.191], [-6.767, -6.768, 4.181], [-3.387, -1.696, 5.372], [-6.773, -8.455, 5.374], [-6.762, -1.693, 5.372], [-3.382, -8.46, 5.391], [-3.388, -5.084, 5.391], [-6.748, -5.084, 5.378], [-8.442, -5.099, 6.542], [-1.691, -1.682, 6.546], [-5.091, -8.426, 6.569], [-5.074, -1.711, 6.574], [-8.45, -8.488, 6.591], [-5.075, -5.073, 6.623], [-1.658, -3.402, 7.693], [-5.095, -10.115, 7.721], [-8.442, -6.782, 7.755], [-5.071, -0.052, 7.788], [-5.06, -3.367, 7.82], [-5.083, -6.765, 7.832], [-3.433, -10.147, 8.919], [-3.296, -3.388, 8.938], [-6.8, -3.367, 8.982], [-3.358, -0.028, 8.994], [-3.346, -6.779, 8.996], [-6.809, -6.777, 9.043], [-7.133, -1.641, 10.112], [-2.925, -1.744, 10.133], [-3.182, -5.065, 10.132], [-6.918, -5.041, 10.186], [-3.252, -8.49, 10.139], [-6.897, -8.514, 10.19], [-8.57, -8.833, 11.851], [-1.792, -4.831, 11.895], [-6.277, -0.865, 12.434], [-2.897, -2.681, 12.509], [-6.211, -4.829, 12.586], [-6.217, -8.81, 12.57], [-2.85, -6.836, 12.638], [-3.942, -8.9, 13.412], [-3.939, -4.781, 13.445], [-4.061, -0.67, 13.428], [-7.389, -6.83, 13.522], [-7.434, -2.841, 13.479], [-1.751, -0.738, 14.088], [-5.126, -2.766, 14.095], [-5.086, -6.834, 14.152], [-8.482, -8.843, 14.268], [-1.7, -4.816, 14.303], [-2.88, -2.738, 15.021], [-6.277, -0.77, 14.978], [-6.201, -8.857, 15.043], [-2.847, -6.829, 15.128], [-6.175, -4.811, 15.069], [-3.98, -0.717, 15.86], [-3.94, -8.87, 15.875], [-7.312, -6.824, 15.936], [-3.92, -4.78, 15.924], [-7.348, -2.782, 15.878], [-1.65, -4.8, 16.796], [-5.06, -2.754, 16.665], [-1.692, -0.731, 16.643], [-8.444, -8.849, 16.757], [-5.026, -6.821, 16.709], [-2.799, -2.755, 17.54], [-6.187, -0.738, 17.515], [-6.161, -8.844, 17.547], [-2.768, -6.818, 17.611], [-6.133, -4.796, 17.58], [-7.249, -6.801, 18.435], [-3.866, -4.79, 18.451], [-7.284, -2.763, 18.331], [-3.909, -0.71, 18.346], [-3.887, -8.854, 18.35], [-1.6, -4.774, 19.276], [-5.011, -2.76, 19.196], [-1.627, -0.724, 19.176], [-8.385, -8.833, 19.234], [-4.981, -6.824, 19.258], [-6.135, -8.856, 20.036], [-2.706, -6.769, 20.127], [-6.087, -4.826, 20.103], [-2.767, -2.73, 20.037], [-6.099, -0.73, 20.011]]}}, {"contact_face": "(100)", "contact_strains_percent": [5.7, 5.7], "area_angstrom2": 45.8, "formula": "Al25As36B32Ni28", "electron_barrier_eV": 1.41, "hole_barrier_eV": 0.35, "interface_energy_J_per_m2": 1.49, "k_mesh": [4, 4, 1], "largest_force_eV_per_angstrom": 0.044, "relaxation_settled": true, "thickest_mixed_layer_angstrom": 0.0, "contact_atoms": 53, "contact_atoms_over_3.6_angstrom_from_the_semiconductors": 35, "structure_from_the_learned_potential": {"lattice_angstrom": [[6.769, 0.0, 0.0], [0.0, 6.769, 0.0], [0.048, 2.955, 35.985]], "species": ["Ni", "Ni", "Ni", "Ni", "Ni", "Al", "Al", "Al", "Al", "Al", "Ni", "Ni", "Ni", "Ni", "As", "As", "As", "As", "B", "B", "B", "B", "As", "As", "As", "As", "B", "B", "B", "B", "As", "As", "As", "As", "B", "B", "B", "B", "As", "As", "As", "As", "B", "B", "B", "B", "As", "As", "As", "As", "B", "B", "B", "B", "As", "As", "As", "As", "B", "B", "B", "B", "As", "As", "As", "As", "B", "B", "B", "B", "As", "As", "As", "As", "B", "B", "B", "B", "As", "As", "As", "As", "Ni", "Ni", "Ni", "Ni", "Al", "Al", "Al", "Al", "Al", "Ni", "Ni", "Ni", "Ni", "Ni", "Al", "Al", "Al", "Al", "Al", "Ni", "Ni", "Ni", "Ni", "Ni", "Al", "Al", "Al", "Al", "Al", "Ni", "Ni", "Ni", "Ni", "Ni", "Al", "Al", "Al", "Al", "Al"], "cartesian_positions_angstrom": [[3.576, 1.946, -13.401], [2.254, 4.622, -13.359], [4.928, 6.001, -13.35], [6.272, 3.286, -13.331], [0.801, 0.52, -13.31], [1.502, 2.54, -11.972], [0.176, 5.25, -11.972], [5.549, 1.238, -11.92], [4.349, 4.068, -11.911], [2.897, 6.693, -11.904], [3.537, 2.076, -10.942], [2.317, 4.615, -10.806], [0.663, 0.394, -10.671], [6.429, 3.242, -10.654], [0.057, 5.168, -9.174], [3.366, 5.489, -8.938], [6.76, 1.732, -8.928], [3.385, 1.289, -8.868], [5.107, 5.135, -7.862], [1.676, 5.127, -7.789], [5.083, 1.619, -7.734], [1.682, 1.663, -7.732], [5.07, 3.402, -6.662], [1.719, 3.406, -6.626], [5.113, 6.741, -6.53], [1.641, 6.764, -6.522], [3.397, 3.406, -5.412], [3.379, 6.759, -5.378], [0.002, 3.391, -5.431], [-0.007, 6.759, -5.318], [3.386, 5.075, -4.186], [3.389, 1.703, -4.202], [-0.0, 5.058, -4.178], [-0.003, 1.708, -4.187], [5.077, 1.692, -2.992], [5.077, 5.077, -2.992], [1.692, 1.692, -2.992], [1.692, 5.077, -2.992], [5.077, 3.384, -1.795], [5.077, 6.769, -1.795], [1.692, 3.384, -1.795], [1.692, 6.769, -1.795], [0.0, 6.769, -0.598], [0.0, 3.384, -0.598], [3.384, 6.769, -0.598], [3.384, 3.384, -0.598], [0.0, 1.692, 0.598], [0.0, 5.077, 0.598], [3.384, 1.692, 0.598], [3.384, 5.077, 0.598], [1.692, 5.077, 1.795], [1.692, 1.692, 1.795], [5.077, 5.077, 1.795], [5.077, 1.692, 1.795], [1.692, 6.769, 2.992], [1.692, 3.384, 2.992], [5.077, 6.769, 2.992], [5.077, 3.384, 2.992], [3.392, 3.385, 4.19], [3.392, 6.765, 4.195], [-0.007, 3.384, 4.182], [-0.01, 6.766, 4.183], [3.397, 5.07, 5.402], [3.4, 1.695, 5.386], [-0.007, 5.074, 5.38], [-0.022, 1.692, 5.371], [1.679, 1.697, 6.513], [1.679, 5.08, 6.571], [5.097, 5.062, 6.611], [5.082, 1.689, 6.627], [1.684, 0.05, 7.716], [1.66, 3.347, 7.725], [5.096, 6.741, 7.822], [5.09, 3.39, 7.86], [3.352, 0.006, 8.927], [3.307, 3.374, 8.931], [0.047, 0.013, 8.983], [0.053, 3.351, 9.059], [2.977, 5.076, 10.062], [3.42, 1.697, 10.124], [0.405, 5.095, 10.13], [0.082, 1.633, 10.366], [4.933, 2.03, 11.851], [2.082, 1.016, 11.866], [6.302, 6.136, 12.002], [3.766, 4.916, 12.134], [1.611, 5.556, 13.102], [5.756, 4.106, 13.11], [2.924, 2.903, 13.116], [4.227, 0.183, 13.168], [0.169, 1.51, 13.168], [2.21, 0.88, 14.508], [4.973, 2.18, 14.526], [0.924, 3.523, 14.547], [6.312, 6.199, 14.557], [3.633, 4.876, 14.597], [0.215, 1.494, 15.889], [4.277, 0.154, 15.882], [1.586, 5.568, 15.873], [5.656, 4.196, 15.888], [2.941, 2.853, 15.884], [4.965, 2.171, 17.228], [2.251, 0.827, 17.232], [6.325, 6.23, 17.236], [3.614, 4.884, 17.242], [0.91, 3.523, 17.26], [0.227, 1.494, 18.591], [4.29, 0.144, 18.586], [1.584, 5.558, 18.591], [5.645, 4.205, 18.592], [2.937, 2.852, 18.595], [4.97, 2.174, 19.923], [2.264, 0.82, 19.945], [6.326, 6.232, 19.946], [3.614, 4.881, 19.941], [0.9, 3.517, 19.957], [0.236, 1.483, 21.293], [4.302, 0.155, 21.293], [1.575, 5.545, 21.299], [5.645, 4.209, 21.299], [2.931, 2.854, 21.311]]}, "structure_relaxed_in_r2scan": {"lattice_angstrom": [[6.769, 0.0, 0.0], [0.0, 6.769, 0.0], [0.038, 2.964, 35.946]], "species": ["Ni", "Ni", "Ni", "Ni", "Ni", "Al", "Al", "Al", "Al", "Al", "Ni", "Ni", "Ni", "Ni", "As", "As", "As", "As", "B", "B", "B", "B", "As", "As", "As", "As", "B", "B", "B", "B", "As", "As", "As", "As", "B", "B", "B", "B", "As", "As", "As", "As", "B", "B", "B", "B", "As", "As", "As", "As", "B", "B", "B", "B", "As", "As", "As", "As", "B", "B", "B", "B", "As", "As", "As", "As", "B", "B", "B", "B", "As", "As", "As", "As", "B", "B", "B", "B", "As", "As", "As", "As", "Ni", "Ni", "Ni", "Ni", "Al", "Al", "Al", "Al", "Al", "Ni", "Ni", "Ni", "Ni", "Ni", "Al", "Al", "Al", "Al", "Al", "Ni", "Ni", "Ni", "Ni", "Ni", "Al", "Al", "Al", "Al", "Al", "Ni", "Ni", "Ni", "Ni", "Ni", "Al", "Al", "Al", "Al", "Al"], "cartesian_positions_angstrom": [[3.581, 1.956, -13.404], [2.26, 4.614, -13.364], [4.927, 5.996, -13.347], [6.272, 3.26, -13.334], [0.797, 0.521, -13.31], [1.51, 2.534, -12.01], [0.181, 5.23, -12.008], [5.552, 1.238, -11.96], [4.346, 4.051, -11.946], [2.888, 6.7, -11.945], [3.54, 2.066, -10.963], [2.308, 4.632, -10.828], [0.638, 0.366, -10.653], [6.455, 3.223, -10.648], [0.052, 5.174, -9.167], [3.358, 5.482, -8.954], [6.762, 1.711, -8.934], [3.387, 1.316, -8.885], [5.104, 5.139, -7.878], [1.673, 5.13, -7.801], [5.084, 1.629, -7.749], [1.686, 1.664, -7.744], [5.076, 3.407, -6.662], [1.711, 3.409, -6.624], [5.113, 6.745, -6.54], [1.64, 6.768, -6.528], [3.396, 3.407, -5.416], [3.381, 6.758, -5.385], [0.0, 3.394, -5.428], [-0.008, 6.761, -5.322], [3.386, 5.076, -4.19], [3.389, 1.701, -4.208], [-0.001, 5.061, -4.18], [-0.005, 1.709, -4.189], [5.077, 1.692, -2.992], [5.077, 5.077, -2.992], [1.692, 1.692, -2.992], [1.692, 5.077, -2.992], [5.077, 3.384, -1.795], [5.077, 6.769, -1.795], [1.692, 3.384, -1.795], [1.692, 6.769, -1.795], [0.0, 6.769, -0.598], [0.0, 3.384, -0.598], [3.384, 6.769, -0.598], [3.384, 3.384, -0.598], [0.0, 1.692, 0.598], [0.0, 5.077, 0.598], [3.384, 1.692, 0.598], [3.384, 5.077, 0.598], [1.692, 5.077, 1.795], [1.692, 1.692, 1.795], [5.077, 5.077, 1.795], [5.077, 1.692, 1.795], [1.692, 6.769, 2.992], [1.692, 3.384, 2.992], [5.077, 6.769, 2.992], [5.077, 3.384, 2.992], [3.393, 3.388, 4.192], [3.394, 6.767, 4.199], [-0.006, 3.386, 4.184], [-0.009, 6.767, 4.186], [3.395, 5.071, 5.41], [3.403, 1.699, 5.388], [-0.002, 5.074, 5.387], [-0.018, 1.694, 5.374], [1.683, 1.7, 6.518], [1.68, 5.08, 6.582], [5.099, 5.064, 6.617], [5.088, 1.693, 6.627], [1.69, 0.052, 7.724], [1.665, 3.348, 7.739], [5.1, 6.751, 7.823], [5.098, 3.384, 7.863], [3.355, 0.008, 8.942], [3.319, 3.379, 8.949], [0.053, 0.018, 8.999], [0.06, 3.355, 9.078], [3.006, 5.077, 10.085], [3.4, 1.7, 10.135], [0.404, 5.102, 10.153], [0.095, 1.636, 10.367], [4.914, 1.998, 11.851], [2.052, 1.048, 11.853], [6.321, 6.145, 12.029], [3.755, 4.916, 12.166], [1.619, 5.567, 13.149], [5.738, 4.107, 13.152], [2.929, 2.901, 13.165], [4.226, 0.175, 13.214], [0.15, 1.501, 13.214], [2.214, 0.889, 14.516], [4.953, 2.181, 14.54], [0.917, 3.525, 14.556], [6.302, 6.189, 14.568], [3.638, 4.875, 14.61], [0.208, 1.487, 15.888], [4.268, 0.151, 15.889], [1.587, 5.57, 15.878], [5.647, 4.193, 15.892], [2.939, 2.858, 15.893], [4.963, 2.17, 17.233], [2.247, 0.832, 17.233], [6.317, 6.228, 17.233], [3.608, 4.884, 17.252], [0.903, 3.524, 17.25], [0.221, 1.491, 18.577], [4.29, 0.145, 18.575], [1.578, 5.56, 18.574], [5.639, 4.202, 18.578], [2.933, 2.854, 18.583], [4.968, 2.176, 19.908], [2.262, 0.824, 19.919], [6.324, 6.231, 19.917], [3.608, 4.89, 19.905], [0.894, 3.516, 19.927], [0.232, 1.48, 21.265], [4.301, 0.155, 21.261], [1.572, 5.54, 21.262], [5.635, 4.208, 21.262], [2.926, 2.864, 21.278]]}}], "notes_on_the_results": {"notes": ["in cells 1, 2 and 3 the two interfaces together are rich in the semiconductor's anions, as the search could choose among a face's endings and add atoms; a real contact with fewer to draw on could have another barrier", "the search could add or remove atoms at the chemical potentials given, as if from a reservoir, and the interface energy includes what that gained; had the two crystals been their only source, with pure elements left over, the same cells would give 1.78 J/m², or less if those elements reacted in turn"]}, "run_times": ["structure search with the learned potential PET-MAD, 4 runs (121 to 195 atoms): 446 to 640 s each on 16 vCPUs (Intel Xeon).", "r²SCAN relaxation in our DFT code, 3 runs (121 to 195 atoms): 97 to 172 s each on 16 vCPUs (AMD EPYC).", "r²SCAN single point in our DFT code (195 atoms): 1,764 s on 16 vCPUs (AMD EPYC).", "r²SCAN single point in our DFT code, 2 runs (121 to 175 atoms): 114 to 366 s each on 16 vCPUs (AMD EPYC, Intel Xeon)."]}